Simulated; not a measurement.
{"formula": "TaNi3", "space_group": "P2_1/m", "property": "relaxed structure and ground state", "method": {"name": "PBE0", "program": "dft", "in_general": "The crystal is relaxed with density functional theory in a plane-wave PAW code, using PBE0, a hybrid functional with a quarter of exact exchange, with spin. DFT starts from a learned potential's guess (PET-MAD or PET-OMat) where that lies near the starting structure, and from the starting structure too where the guess goes far. A few collinear magnetic orders are tried wherever a moment survives, and the relaxation keeps the starting symmetry unless such an order lowers it. All this is at 0 K, for perfectly ordered crystals, without zero-point energy, spin–orbit coupling, a Hubbard U or long-range dispersion forces. Here r²SCAN relaxes each crystal first and searches its magnetic orders. PBE0 then relaxes it again on a coarser k-mesh, and its energy is corrected to the usual mesh by the change that r²SCAN shows between the two. In HSE06, where we tested it, that leaves an error of about 2 meV per atom in an insulator, and up to 20 in a metal. Where both functionals give a crystal no moments and a gap of over 0.15 eV, and r²SCAN shows that the coarser mesh displaces its structure, that is corrected in the same way.", "caveats": ["Elemental Ni's magnetic order and energy are in doubt, since its d orbitals have several states. In our tests in HSE06, a ferromagnet of lower symmetry lay 0.05 eV per atom below the cubic one that was compared."]}, "notes": ["PBE0 began from r²SCAN's result, and ran on a coarser k-mesh. Its energy is corrected to the usual mesh by the change that r²SCAN shows between the two, which in a metal leaves it uncertain by 5 to 20 meV per atom.", "Elemental Ni's magnetic order and energy are in doubt, since its d orbitals have several states. In our tests in HSE06, a ferromagnet of lower symmetry lay 0.05 eV per atom below the cubic one that was compared."], "structure": {"cell": {"a": 4.501, "b": 5.049, "c": 8.565, "beta": 101.07}, "sites": [["Ta", "2e", 0.113, 0.25, 0.3769], ["Ta", "2e", 0.289, 0.25, 0.8723], ["Ni", "2e", 0.6996, 0.25, 0.1277], ["Ni", "2e", 0.8713, 0.25, 0.6227], ["Ni", "4f", 0.2052, 0.0008, 0.123], ["Ni", "4f", 0.3859, 0.5022, 0.6267]], "relaxed_in": "PBE0", "starting_structure": "a calculated one from the Materials Project", "before_relaxation": {"space_group": "P2_1/m", "cell": {"a": 4.5, "b": 5.078, "c": 8.564, "beta": 100.88}, "sites": [["Ta", "2e", 0.1125, 0.25, 0.3782], ["Ta", "2e", 0.2895, 0.25, 0.8725], ["Ni", "2e", 0.7021, 0.25, 0.1266], ["Ni", "2e", 0.8658, 0.25, 0.6238], ["Ni", "4f", 0.2058, 0.0013, 0.1232], ["Ni", "4f", 0.3859, 0.5026, 0.6267]]}}, "values": {"volume_Å3_per_atom": 11.94, "density_g_per_cm3": 12.41, "formation_energy_eV_per_atom": -0.312, "band_gap_eV": 0.0, "magnetic_order": "none"}, "notes_on_the_results": {"notes": ["Relaxed TaNi₃: space group P2_1/m, 16 atoms in the primitive cell, 11.94 Å³ per atom, 12.41 g/cm³", "Neighbours: Ta1 has 12 Ni at 2.53 to 2.61 Å [anticuboctahedron]. Ta2 has 12 Ni at 2.53 to 2.60 Å [cuboctahedron]. Ni1 has 4 Ta (2 at 2.53, 1 at 2.55 and 1 at 2.58 Å) and 8 Ni at 2.54 to 2.61 Å [cuboctahedron]. Ni2 has 4 Ta (2 at 2.53, 1 at 2.55 and 1 at 2.56 Å) and 8 Ni at 2.53 to 2.64 Å [anticuboctahedron]. Ni3 has 8 Ni at 2.52 to 2.61 Å and 4 Ta at 2.57 to 2.61 Å [cuboctahedron]. Ni4 has 8 Ni at 2.50 to 2.64 Å and 4 Ta (2 at 2.57, 1 at 2.58 and 1 at 2.59 Å) [anticuboctahedron]. The shortest Ta–Ta distance is 3.56 Å.", "Formation energy: −0.312 eV per atom, from bcc Ta (space group Im-3m) and fcc Ni (space group Fm-3m, antiferromagnetic in the lowest state that our search found in PBE0, unlike the real metal).", "Magnetism: no moments. No lower state with moments came from a search in r²SCAN, or from a start with high spins in PBE0.", "r²SCAN had relaxed the crystal to 12.00 Å³ per atom.", "Band gap (PBE0): none, so it is a metal."]}, "run_times": {"this_calculation": ["r²SCAN single point, 5 runs (16 atoms): from 7 s (75 k-points) to 42 s (168 k-points, light settings) on 4 vCPUs, summing to 2.3 min.", "r²SCAN single point, 2 runs (16 atoms, 440 k-points): 15 to 16 s each on 16 vCPUs (AMD EPYC).", "r²SCAN relaxation (16 atoms, 192 k-points, 6 steps): 18 s on 16 vCPUs (AMD EPYC).", "PBE0 single point (16 atoms, 75 k-points): 6.4 min on 16 vCPUs (Intel Xeon).", "PBE0 single point, 2 runs (16 atoms, 75 k-points, spin-polarised): 14 to 19 min each on 32 vCPUs.", "PBE0 relaxation (16 atoms, 75 k-points, 5 steps): 17 min on 16 vCPUs (AMD EPYC).", "Together these used 24 vCPU-hours."]}}